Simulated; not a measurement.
{"material": "amorphous SiO₂/largely crystalline HfO₂ with an oxide layer of 75% Tl and 25% La", "family": "dipole layers between amorphous silica and largely crystalline hafnia", "design": {"dopant": "Tl", "codopant": "La", "share": 25}, "added_cations_1e14_per_cm2": {"La": 1.81, "Tl": 5.44}, "method": "Learned potentials made this structure. NEP89 quenched the two films, and PET-MAD relaxed them, and then, with every mass set to 25 u, melted the middle of the stack at 5000 K, held it at 3200 K for 4.5 ps, cooled it to 1400 K in 9 ps and then to 100 K, and relaxed it. r²SCAN at 500 eV (PAW, Γ point, dipole correction) then relaxed it for up to 12 steps, towards 0.12 eV/Å. Atoms tagged 0 stayed where the potentials put them, and those tagged 2 moved as one body. The undoped stacks' and crystalline oxides' values were calculated beforehand in the DFT code, with the same PAW files. A threshold shift is the vacuum step of a blank, which is the same stack with a layer of HfO₂, less this stack's.", "check_against_measurements": "This method missed its check: for six elements, differences between mean shifts were 0.32 V off, where 0.25 was allowed and predicting no change gives 0.44. That supports a large change's direction, and not its size. The other quantities are unchecked. No measured shift was compared for Tl.", "limits": "There is no silicon channel, gate metal or fixed charge, and the layer was put at the interface by hand. The potentials have no explicit long-range electrostatics. PET-MAD's energies favour large dipoles more than r²SCAN's do, so it probably exaggerates differences between layers. The slab's free faces can set its gap. The melt's height is fixed by an assumed volume for each oxide, which the added thickness mostly repeats.", "note": "This is one small glass. Its step scatters from glass to glass by 0.6 to 1.2 V, depending on the layer, so only the mean of many is a prediction. A state's shares are as the DFT code divides it among the atoms, and another division would give other shares.", "zero_of_the_shifts": "The blank only adds HfO₂ to HfO₂, which should shift nothing, yet its vacuum step lies 0.26 ± 0.05 V from that of the stack with no layer, for an unknown cause. So the zero of these shifts is unsure by about that much, and those from the blank were mostly more negative than the measured ones.", "threshold_shift_of_all_cells_V": {"mean": -1.09, "standard_error": 0.087, "cells": 125, "mean_from_the_stack_with_no_layer": -0.82}, "r2SCAN": {"vacuum_step_hafnia_less_silica_eV": -1.095, "slab_gap_eV": 3.002, "highest_filled_state_shares": {"O": 0.52, "Si": 0.01, "Hf": 0.03, "Tl": 0.44, "La": 0.01}, "lowest_empty_state_shares": {"O": 0.3, "Si": 0.01, "Hf": 0.04, "Tl": 0.63, "La": 0.02}, "threshold_shift_V": 0.127, "largest_force_left_eV_per_angstrom": 0.061, "dopants": {"La": {"effective_coordination_number": 4.82, "oxygen_bond_angstrom": 2.421, "share_of_its_oxygens_on_Si": 0.5, "share_of_its_oxygens_on_Hf": 0.5}, "Tl": {"effective_coordination_number": 3.69, "oxygen_bond_angstrom": 2.636, "share_of_its_oxygens_on_Si": 0.29, "share_of_its_oxygens_on_Hf": 0.71}}, "Si_O_Si_bridges": 46, "oxygens_on_one_Si": 4, "O_O_bonds": 0}, "structure_from_the_learned_potentials": {"cell_angstrom": [10.5, 10.5, 29.0], "elements": "O O O Si O O Si O O Si Si Si O O Si Si O Si O Si O Si Si Si O O Si O Si O O O Si Si O O Si O O Si O O Si O O O O O O O O O O Si O Si Si O O Si O O O O O O O O Si O O O O Hf Hf O O O O O O O O Hf Hf O O Hf O O O Hf O O O O Hf Hf O O O O Hf O Hf O O O Hf O Hf Hf O O O O O Hf Hf Hf O O O Hf Hf O O Hf O Hf O O O Hf O Hf O O O O Hf O Hf O O O Tl O Tl Tl Tl O Tl La O O La Tl", "tags": "01101111001111000100001000001101110101111011110100001100111001111000101021211221222121121211111111222211122221221211122112212211122222112112221111111111111111", "positions_angstrom": [[9.99, 1.163, 5.201], [6.796, 1.028, 10.718], [3.974, 7.914, 13.479], [6.334, 0.602, 6.99], [10.247, 8.101, 9.137], [7.609, 5.337, 12.236], [8.058, 3.86, 11.74], [0.568, 9.194, 11.256], [8.33, 4.993, 7.693], [7.31, 4.896, 8.957], [0.06, 1.75, 9.092], [4.339, 8.529, 9.74], [8.57, 9.698, 10.274], [0.725, 2.779, 10.148], [10.016, 8.405, 7.581], [2.273, 7.023, 6.811], [2.165, 5.665, 5.913], [7.453, 6.676, 11.351], [5.89, 4.426, 8.277], [10.462, 2.546, 5.99], [2.137, 4.033, 7.982], [7.879, 7.685, 5.767], [3.261, 4.319, 11.83], [8.198, 4.75, 6.076], [9.816, 9.944, 7.08], [5.176, 10.099, 6.438], [4.969, 8.501, 6.66], [7.59, 0.715, 5.972], [3.401, 1.237, 12.686], [7.17, 6.311, 9.775], [8.616, 7.689, 7.205], [7.457, 2.79, 12.729], [0.529, 4.136, 11.002], [9.692, 8.599, 10.565], [2.608, 6.528, 8.336], [7.719, 3.832, 10.123], [9.007, 10.452, 5.755], [3.611, 2.849, 12.409], [3.329, 4.568, 10.217], [7.847, 0.486, 9.645], [2.334, 0.603, 11.613], [3.49, 7.952, 6.216], [4.557, 7.037, 12.277], [8.885, 7.482, 11.429], [8.999, 1.566, 9.433], [4.89, 0.701, 12.402], [8.546, 9.016, 5.004], [9.69, 3.975, 11.843], [6.987, 0.029, 8.356], [0.841, 7.789, 6.86], [8.214, 6.169, 5.234], [1.482, 3.083, 5.629], [4.008, 7.281, 10.737], [6.077, 10.394, 11.645], [6.249, 7.796, 5.922], [5.566, 3.624, 6.878], [2.256, 5.16, 9.133], [6.174, 7.308, 12.108], [0.932, 0.407, 9.313], [2.477, 4.132, 6.397], [10.492, 2.224, 7.572], [7.009, 9.977, 12.871], [5.432, 9.388, 10.56], [2.916, 9.342, 9.69], [4.182, 5.435, 12.553], [5.664, 2.043, 7.191], [4.088, 3.887, 6.25], [4.992, 8.235, 8.249], [1.725, 10.109, 10.48], [6.736, 4.058, 5.83], [0.819, 5.324, 9.918], [9.41, 3.754, 5.646], [3.56, 0.43, 21.983], [8.86, 0.537, 19.865], [2.148, 5.687, 22.467], [3.062, 0.782, 14.188], [2.314, 9.239, 20.275], [8.769, 2.188, 23.947], [8.771, 9.184, 23.948], [2.348, 3.609, 18.263], [1.033, 0.437, 22.182], [6.284, 3.938, 22.183], [0.711, 9.188, 23.994], [6.531, 5.69, 18.245], [10.064, 0.436, 23.574], [7.56, 2.159, 20.274], [1.381, 9.358, 16.159], [2.149, 9.187, 22.468], [2.435, 0.576, 18.265], [8.77, 5.688, 23.95], [10.376, 0.266, 18.572], [8.989, 3.971, 19.92], [7.601, 5.631, 20.314], [4.825, 2.184, 20.097], [10.111, 5.531, 19.601], [8.816, 1.476, 15.296], [3.598, 7.591, 19.817], [6.226, 2.158, 18.567], [8.812, 7.431, 21.99], [3.519, 9.185, 23.941], [8.812, 0.432, 21.991], [0.71, 2.188, 23.995], [1.354, 9.29, 18.146], [2.32, 2.151, 20.379], [1.065, 2.063, 18.673], [6.285, 0.439, 22.182], [3.559, 3.934, 21.984], [1.031, 3.937, 22.179], [4.812, 7.437, 23.569], [2.891, 7.979, 17.971], [7.4, 9.188, 22.475], [2.147, 2.188, 22.467], [7.937, 9.18, 20.289], [5.958, 2.187, 23.996], [6.508, 2.462, 16.509], [10.121, 2.294, 20.105], [4.912, 9.255, 20.038], [4.812, 0.436, 23.568], [10.064, 3.936, 23.573], [8.557, 3.099, 16.438], [6.254, 5.609, 16.354], [1.034, 7.436, 22.181], [6.285, 7.438, 22.184], [3.558, 3.836, 19.813], [4.812, 3.937, 23.568], [5.959, 5.686, 23.996], [7.732, 7.458, 18.237], [6.234, 9.152, 18.452], [2.804, 5.723, 20.245], [7.399, 2.188, 22.474], [3.517, 2.185, 23.938], [3.519, 5.688, 23.939], [0.712, 5.686, 23.994], [10.064, 7.436, 23.573], [5.289, 7.091, 18.906], [8.963, 7.294, 19.822], [3.561, 7.433, 21.983], [5.177, 4.152, 18.615], [10.443, 8.08, 18.834], [8.809, 3.935, 21.991], [7.4, 5.688, 22.476], [5.959, 9.189, 23.995], [3.76, 0.453, 19.837], [7.803, 3.897, 18.277], [1.652, 4.414, 12.164], [9.013, 4.541, 15.285], [0.537, 0.16, 14.105], [5.656, 9.005, 16.594], [0.729, 3.784, 14.694], [7.807, 6.632, 14.862], [4.511, 4.11, 15.828], [10.274, 3.003, 17.46], [1.032, 5.693, 17.566], [3.664, 9.047, 15.511], [5.102, 0.51, 18.264], [7.583, 0.42, 18.319], [6.782, 1.313, 14.263], [8.926, 9.587, 16.377]]}, "structure_after_r2SCAN": {"cell_angstrom": [10.5, 10.5, 29.0], "elements": "O O O Si O O Si O O Si Si Si O O Si Si O Si O Si O Si Si Si O O Si O Si O O O Si Si O O Si O O Si O O Si O O O O O O O O O O Si O Si Si O O Si O O O O O O O O Si O O O O Hf Hf O O O O O O O O Hf Hf O O Hf O O O Hf O O O O Hf Hf O O O O Hf O Hf O O O Hf O Hf Hf O O O O O Hf Hf Hf O O O Hf Hf O O Hf O Hf O O O Hf O Hf O O O O Hf O Hf O O O Tl O Tl Tl Tl O Tl La O O La Tl", "tags": "01101111001111000100001000001101110101111011110100001100111001111000101021211221222121121211111111222211122221221211122112212211122222112112221111111111111111", "positions_angstrom": [[9.99, 1.163, 5.201], [6.732, 1.048, 10.706], [3.952, 7.967, 13.362], [6.334, 0.602, 6.99], [10.243, 8.112, 9.134], [7.615, 5.356, 12.21], [8.071, 3.864, 11.753], [0.593, 9.222, 11.224], [8.33, 4.993, 7.693], [7.31, 4.896, 8.957], [0.034, 1.739, 9.086], [4.336, 8.555, 9.719], [8.561, 9.715, 10.279], [0.717, 2.753, 10.143], [10.016, 8.405, 7.581], [2.273, 7.023, 6.811], [2.165, 5.665, 5.913], [7.467, 6.678, 11.307], [5.89, 4.426, 8.277], [10.462, 2.546, 5.99], [2.137, 4.033, 7.982], [7.879, 7.685, 5.767], [3.34, 4.326, 11.73], [8.198, 4.75, 6.076], [9.816, 9.944, 7.08], [5.176, 10.099, 6.438], [4.969, 8.501, 6.66], [7.59, 0.715, 5.972], [3.44, 1.306, 12.551], [7.168, 6.325, 9.741], [8.616, 7.689, 7.205], [7.477, 2.782, 12.727], [0.548, 4.11, 10.996], [9.699, 8.628, 10.557], [2.608, 6.528, 8.336], [7.741, 3.851, 10.125], [9.007, 10.452, 5.755], [3.804, 2.85, 12.162], [3.376, 4.615, 10.143], [7.814, 0.499, 9.664], [2.465, 0.622, 11.43], [3.49, 7.952, 6.216], [4.575, 7.067, 12.206], [8.902, 7.483, 11.394], [8.974, 1.573, 9.433], [4.898, 0.595, 12.599], [8.546, 9.016, 5.004], [9.715, 3.995, 11.847], [6.987, 0.029, 8.356], [0.841, 7.789, 6.86], [8.214, 6.169, 5.234], [1.482, 3.083, 5.629], [4.028, 7.279, 10.675], [6.082, 10.415, 11.688], [6.249, 7.796, 5.922], [5.566, 3.624, 6.878], [2.252, 5.167, 9.116], [6.193, 7.336, 12.06], [0.904, 0.393, 9.261], [2.477, 4.132, 6.397], [10.492, 2.224, 7.572], [7.113, 10.007, 12.826], [5.358, 9.449, 10.595], [2.887, 9.301, 9.584], [4.216, 5.46, 12.482], [5.664, 2.043, 7.191], [4.088, 3.887, 6.25], [4.992, 8.235, 8.249], [1.742, 10.104, 10.396], [6.736, 4.058, 5.83], [0.831, 5.31, 9.926], [9.41, 3.754, 5.646], [3.502, 1.136, 21.465], [8.785, 1.237, 19.369], [2.09, 6.393, 21.95], [2.848, 1.036, 14.009], [2.262, 9.93, 19.759], [8.711, 2.894, 23.43], [8.713, 9.89, 23.431], [2.21, 4.296, 17.772], [0.975, 1.144, 21.665], [6.226, 4.645, 21.665], [0.653, 9.894, 23.477], [6.461, 6.387, 17.741], [10.006, 1.143, 23.057], [7.506, 2.872, 19.759], [1.191, 9.872, 15.736], [2.091, 9.893, 21.95], [2.351, 1.294, 17.772], [8.712, 6.395, 23.432], [10.315, 0.981, 18.105], [8.98, 4.616, 19.341], [7.532, 6.333, 19.779], [4.749, 2.912, 19.585], [10.047, 6.26, 19.157], [8.987, 2.075, 15.22], [3.578, 8.301, 19.311], [6.153, 2.886, 18.098], [8.754, 8.137, 21.473], [3.461, 9.891, 23.423], [8.754, 1.138, 21.474], [0.652, 2.894, 23.478], [1.298, 10.006, 17.704], [2.267, 2.848, 19.876], [0.962, 2.755, 18.285], [6.227, 1.146, 21.665], [3.501, 4.64, 21.467], [0.973, 4.643, 21.662], [4.754, 8.143, 23.052], [2.876, 8.725, 17.461], [7.342, 9.894, 21.958], [2.089, 2.894, 21.95], [7.839, 9.878, 19.769], [5.9, 2.893, 23.478], [6.479, 3.097, 16.012], [10.082, 2.926, 19.786], [4.867, 9.967, 19.544], [4.754, 1.142, 23.05], [10.006, 4.642, 23.056], [8.492, 3.792, 16.019], [6.34, 6.24, 15.834], [0.976, 8.142, 21.664], [6.227, 8.145, 21.667], [3.463, 4.562, 19.279], [4.754, 4.643, 23.051], [5.901, 6.393, 23.479], [7.688, 8.143, 17.722], [6.201, 9.899, 17.961], [2.752, 6.444, 19.719], [7.341, 2.894, 21.957], [3.459, 2.891, 23.42], [3.461, 6.394, 23.422], [0.654, 6.392, 23.477], [10.006, 8.142, 23.056], [5.223, 7.838, 18.318], [8.881, 7.961, 19.345], [3.503, 8.139, 21.465], [5.05, 4.889, 18.08], [10.328, 8.815, 18.314], [8.751, 4.642, 21.474], [7.342, 6.394, 21.959], [5.901, 9.895, 23.478], [3.7, 1.165, 19.324], [7.617, 4.587, 17.813], [1.734, 4.331, 12.116], [9.244, 5.124, 14.89], [0.323, 0.649, 13.729], [5.732, 9.848, 16.026], [0.873, 3.981, 14.607], [8.04, 7.187, 14.441], [4.575, 4.696, 15.296], [9.983, 3.897, 17.436], [0.904, 6.382, 17.058], [3.597, 9.45, 15.14], [5.032, 1.212, 17.777], [7.5, 1.132, 17.832], [6.957, 1.253, 14.418], [9.094, 9.717, 16.076]]}, "run_times": ["melt and quench of 2 cells with the learned potential PET-MAD, 64 runs (158 atoms): 2,806 to 4,915 s each on 4 vCPUs (AMD EPYC, Intel Xeon).", "r²SCAN relaxation, 125 runs (158 atoms): 82 to 870 s each on 16 vCPUs (AMD EPYC, Intel Xeon).", "HSE06 single point, 4 runs (158 atoms): 416 to 994 s each on 16 vCPUs (AMD EPYC, Intel Xeon)."]}